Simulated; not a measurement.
{"formula": "Fe2Ni3Pd2", "space_group": "C2/m", "property": "orbital make-up of the electronic states", "method": {"name": "r²SCAN, with Löwdin's projections of the states", "program": "our DFT code", "known_error": "In our tests on 61 crystals, our DFT code and VASP agreed within 0.05 eV on a centre and 1 point on a share nine times in ten, but another choice of orbitals often changes a share by 10 to 60% of itself, and typically moves a centre by 0.1 eV, or by 0.3 for an early metal's d and 0.7 for a metal's p."}, "notes": ["Our DFT code projects the states on free atoms' orbitals, made orthogonal by Löwdin's method, and our own script averages over energy, so counts and shares are approximate.", "A shell's centre is the mean energy of the middle 80% of its filled states, over all its element's atoms, and its marks are the means around their 10% and 90% points. Its count includes its share of the bonds, so a formally empty shell has one too.", "Energies are from the Fermi level, and states are counted down to −12 eV. A shell may have gaps between its marks, so its centre is a mean and needn't be a level. Weight in a distant band can pull a mark far out, and the centre too.", "Densities of states are of both spins, and are converged to about 5%, except beside narrow peaks and in dips. Those at the Fermi level are averaged over about 0.1 eV, so beside a steep edge they take in its tail.", "The rest of the states lies in shells that aren't named, such as most elements' outer s, or in no orbital, as between the atoms. Most metals' empty p shells aren't projected on, so their neighbours' counts and shares take in part of that weight.", "The remaining notes are on the crystal's structure and ground state.", "r²SCAN puts the magnetic metals Cr, Fe and Co too low in energy beside many of their compounds, so one that has been made can seem unstable, most of all where that element is among its competing phases.", "r²SCAN can give a metal moments that are too large, or that the real one lacks, and can choose the wrong order."], "structure": {"cell": {"a": 8.358, "b": 3.642, "c": 5.742, "beta": 97.62}, "sites": [["Fe", "4i", 0.1426, 0, 0.4143], ["Ni", "2a", 0, 0, 0], ["Ni", "4i", 0.2894, 0, 0.8506], ["Pd", "4i", 0.4246, 0, 0.2783]], "relaxed_in": "r²SCAN", "starting_structure": "a calculated one from the Alexandria database"}, "values": {"filled_shells": {"Fe 3d": {"electrons_per_atom": 6.5, "centre_eV": -3.46, "lower_mark_eV": -5.5, "upper_mark_eV": -1.1}, "Ni 3d": {"electrons_per_atom": 8.8, "centre_eV": -2.08, "lower_mark_eV": -4.1, "upper_mark_eV": -0.8}, "Pd 4d": {"electrons_per_atom": 9.3, "centre_eV": -3.75, "lower_mark_eV": -5.5, "upper_mark_eV": -1.4}}, "states_at_the_fermi_level_per_eV_per_atom": 0.72, "mean_states_per_eV_per_atom_in_ranges_from_the_fermi_level": {"−1.5 to 0 eV": 1.35, "−0.3 to 0 eV": 0.69, "0 to 0.3 eV": 0.82, "0 to 1.5 eV": 0.86}, "shares_at_the_fermi_level_percent": {"Ni 3d": 48, "Fe 3d": 27, "Pd 4d": 10, "the rest": 15}, "states_at_the_fermi_level_per_eV_per_atom_of_its_element": {"Fe 3d": 0.68, "Ni 3d": 0.8, "Pd 4d": 0.25}}, "ground_state": {"method": "r²SCAN", "program": "our DFT code", "energy_above_hull_meV_per_atom": 108, "magnetic_order": "ferromagnetic"}, "notes_on_the_results": {"notes": ["Within 1.5 eV of the Fermi level the density of states, per eV and atom and averaged over about 0.1 eV, is highest (2.74) at −1.30 eV. It stays above half of that from −2.58 to −0.98 eV, which reaches beyond those 1.5 eV. Within 1.5 eV of the Fermi level it is lowest (0.70) at −0.25 eV."]}, "run_times": {"this_property": ["Our DFT code, r²SCAN single point with density of states (7 atoms, 726 k-points, 4,800-point k-mesh for the density of states, spin-polarised): 99 s on 16 vCPUs (Intel Xeon)."]}}